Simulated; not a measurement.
{"formula": "TiMn2", "space_group": "P6_3/mmc", "property": "relaxed structure and ground state", "method": {"name": "LDA", "program": "dft", "in_general": "The crystal is relaxed with density functional theory in a plane-wave PAW code, using LDA, the local density approximation, with spin. DFT starts from a learned potential's guess (PET-MAD or PET-OMat) where that lies near the starting structure, and from the starting structure too where the guess goes far. A few collinear magnetic orders are tried wherever a moment survives, and the relaxation keeps the starting symmetry unless such an order lowers it. All this is at 0 K, for perfectly ordered crystals, without zero-point energy, spin–orbit coupling, a Hubbard U or long-range dispersion forces.", "caveats": ["Its PAW files were made for PBE, and in tests two programs' LDA formation energies typically differed by 0.01 eV per atom, and by 0.02 in oxides."]}, "values": {"volume_Å3_per_atom": 11.83, "density_g_per_cm3": 7.38, "formation_energy_eV_per_atom": -0.274, "band_gap_eV": 0.0, "magnetic_order": "none"}, "structure": {"cell": {"a": 4.625, "c": 7.663}, "sites": [["Ti", "4f", "1/3", "2/3", 0.0629], ["Mn", "2a", 0, 0, 0], ["Mn", "6h", 0.8278, 0.6556, 0.25]], "relaxed_in": "LDA", "starting_structure": "a measured one from the Crystallography Open Database", "before_relaxation": {"space_group": "P6_3/mmc", "cell": {"a": 4.833, "c": 7.938}, "sites": [["Ti", "4f", "1/3", "2/3", 0.064], ["Mn", "2a", 0, 0, 0], ["Mn", "6h", 0.8279, 0.6558, 0.25]]}}, "measured": ["Measured at an unlisted temperature: a = 4.833 Å and c = 7.938 Å (Portugaliae physica 17, 173, 1986; COD 1523418). The relaxed volume is 11.6% smaller. In the measured cell, the relaxed fractional coordinates put every atom within 0.01 Å of its measured place."], "notes_on_the_results": {"notes": ["Relaxed TiMn₂: space group P6_3/mmc, 12 atoms in the primitive cell, 11.83 Å³ per atom, 7.38 g/cm³", "Neighbours: Ti has 12 Mn (3 at 2.71 and 9 at 2.72 Å) and 4 Ti (3 at 2.84 and 1 at 2.87 Å). Mn1 has 6 Mn at 2.36 Å and 6 Ti at 2.71 Å [icosahedron]. Mn2 has 6 Mn (2 at 2.24, 2 at 2.36 and 2 at 2.39 Å) and 6 Ti at 2.72 Å [icosahedron].", "Formation energy: −0.274 eV per atom, from ω-Ti (space group P6/mmm; LDA puts this form 24 meV per atom lower than hcp Ti) and α-Mn (space group I-43m).", "Magnetism: no moments. No lower state came from starting with parallel or opposed spins.", "Band gap (LDA): none, so it is a metal. The density of states at the Fermi level, averaged over about 0.1 eV, is 1.35 per eV per atom."]}, "run_times": {"this_calculation": ["The learned potential PET-OMat, first guess at the structure, which DFT may not use (12 atoms): 8 s on 4 vCPUs (Intel Xeon).", "LDA single point, 12 runs (12 atoms): from 7 s to 32 s (both of those: 320 k-points, spin-polarised, light settings) on 4 vCPUs (Intel Xeon), summing to 3.3 min.", "LDA single point, 7 runs (spin-polarised, light settings): from 19 s (12 atoms, 320 k-points) to 1.7 min (24 atoms, 160 k-points) on 16 vCPUs, summing to 5.4 min.", "LDA relaxation (12 atoms, 320 k-points, 5 steps): 11 s on 4 vCPUs (Intel Xeon).", "LDA single point with band energies (12 atoms, 405 k-points, bands at 138 k-points): 45 s on 4 vCPUs (Intel Xeon).", "Together these used 1.7 vCPU-hours."]}}